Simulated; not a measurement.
{"formula": "BN", "space_group": "F-43m", "property": "Seebeck coefficient against doping and temperature", "of": {"carriers": "holes"}, "method": {"name": "Boltzmann equation at a constant relaxation time, on r²SCAN's bands with spin–orbit coupling", "program": "The DFT code and BoltzTraP2 26.3.1", "known_error": "In our only tests with gaps over 1 eV in r²SCAN, on three oxides and TiCoSb, whose gaps reach 2.2 eV, it fell short of all 14 measured coefficients, typically by a third."}, "notes": ["BoltzTraP2 interpolated the bands from 261 k-points that symmetry leaves distinct, and misses further points near the edges by about 2 meV.", "Each mass is that of one parabolic band with as many holes and the same conductivity or Seebeck coefficient.", "While one sign of carrier conducts, the coefficient depends on how the relaxation time changes with energy, and not on its length. The second set of values has scattering in proportion to the density of states, which in doped crystals missed measurements by more, nearly always falling short, and sometimes had the wrong sign.", "Doping only moves the Fermi level in the static crystal's bands, which is crude at 10²¹ per cm³. Phonon drag and polarons are left out, and whether the crystal can be so doped or so heated isn't calculated.", "The remaining notes are on the crystal's structure and ground state.", "The measured crystal that matches it was made under high pressure, and may be only metastable at normal pressure.", "A real form can lie above another if it is made at high pressure or temperature. DFT can also misrank two forms, as r²SCAN puts rutile above anatase, and hcp Co above bcc.", "The gap in r²SCAN is typically 20 to 30% too narrow, by our tests."], "caution": "Some of these results are doubtful; see the notes after them.", "structure": {"cell": {"a": 3.61}, "sites": [["B", "4a", 0, 0, 0], ["N", "4c", 0.25, 0.25, 0.25]], "relaxed_in": "r²SCAN", "starting_structure": "a measured one from the Crystallography Open Database"}, "values": {"net_doping_per_cm3": [1e+18, 1e+19, 1e+20, 1e+21], "seebeck_coefficient_microvolt_per_K": {"300 K": [592, 394, 205, 62], "600 K": [681, 483, 288, 115], "900 K": [733, 535, 338, 154]}, "seebeck_coefficient_with_scattering_by_density_of_states_microvolt_per_K": {"300 K": [533, 338, 161, 42], "600 K": [633, 435, 243, 84], "900 K": [687, 489, 293, 118]}, "conductivity_over_relaxation_time_1e18_per_ohm_m_s": {"300 K": [0.041, 0.41, 4.1, 41], "600 K": [0.041, 0.41, 4.1, 40], "900 K": [0.04, 0.4, 4.0, 40]}, "fermi_level_below_the_valence_band_top_eV": {"300 K": [-0.11, -0.05, 0.02, 0.17], "600 K": [-0.27, -0.15, -0.03, 0.16], "900 K": [-0.46, -0.28, -0.1, 0.14]}, "conductivity_mass_in_electron_masses": {"300 K": [0.68, 0.68, 0.68, 0.69], "600 K": [0.69, 0.69, 0.69, 0.7], "900 K": [0.7, 0.7, 0.7, 0.71]}, "seebeck_mass_in_electron_masses": {"300 K": [2.1, 2.1, 2.2, 2.1], "600 K": [2.1, 2.1, 2.1, 2.1], "900 K": [2.1, 2.1, 2.1, 2.1]}, "highest_power_factor_over_relaxation_time_1e10_W_per_m_K2_s": {"300 K": 20, "600 K": 54, "900 K": 95}, "doping_at_that_power_factor_per_cm3": {"300 K": 3e+20, "600 K": 7e+20, "900 K": 1e+21}, "seebeck_coefficient_at_that_power_factor_microvolt_per_K": {"300 K": 135, "600 K": 134, "900 K": 154}, "gap_of_these_bands_eV": 5.0}, "ground_state": {"method": "r²SCAN", "program": "dft", "energy_above_hull_meV_per_atom": 59, "magnetic_order": "none"}, "notes_on_the_results": {"notes": ["The bands have a gap of 5.00 eV, against a gap of 5.00 eV without spin–orbit coupling.", "Within 0.3 eV of their top, the valence bands have maxima at Γ (one valley, shared by 2 bands) and at Γ (one valley, 0.02 eV lower).", "The highest power factor is sought among the dopings of 10¹⁷ to 10²¹ per cm³ that give the coefficient the carriers' own sign, and leave the Fermi level within 0.5 eV of the gap. At 900 K it is still rising at one of those limits.", "The remaining notes are on the crystal's structure and ground state.", "The crystal lies 59 meV per atom above another structure of this formula, a measured one (COD 9008997) in space group P6_3/mmc, whose strongest bonds, judged by their lengths, form layers."]}, "run_times": {"this_property": ["r²SCAN+SOC single point with band energies, 3 runs (2 atoms, 9×9×9 k-mesh): from 2 s (bands at 97 k-points) to 3 s (bands at 120 k-points) on 4 vCPUs, summing to 7 s.", "BoltzTraP2, band interpolation and Boltzmann transport (2 atoms, 8 bands, 261 irreducible k-points): 17 s on 4 vCPUs (AMD EPYC).", "BoltzTraP2, band interpolation and search for valleys (2 atoms, 8 bands, 261 irreducible k-points): 15 s on 4 vCPUs (AMD EPYC).", "Together these used 2.6 vCPU-minutes."]}}